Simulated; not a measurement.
{"formula": "NpCl2F5", "space_group": "P-1", "property": "magnetic ordering temperature, exchange couplings and magnons", "method": {"name": "r²SCAN+rVV10 fit to collinear orders' energies, with a classical Monte Carlo", "program": "The DFT code and UppASD 6.0.2", "known_error": "Our tests had too few crystals with such spins to give its error."}, "notes": ["These values belong to the calculated collinear order, which may well not be the real one, and another order would have others.", "The couplings are from the energies of collinear orders, with the relaxed crystal held. 20 runs were made, in cells of up to 32 atoms. The k-meshes have 36 to 72 points.", "The Curie–Weiss temperature is much rougher than an ordering temperature, and can have the wrong sign where couplings compete.", "With the same couplings, quantum spins S would have mean-field and Curie–Weiss temperatures (S + 1)/S times as large as these classical ones.", "The remaining notes are on the crystal's structure and ground state.", "A partly filled 5f shell has several states in r²SCAN, and a calculation can end in one that is up to 0.1 eV per atom above the lowest, with another gap and another ranking of the magnetic orders.", "The ground state's moments on neptunium are the spins alone, without the orbital moments that spin–orbit coupling brings. The real moments on neptunium, and their order, may be quite different, or they may vanish.", "r²SCAN puts the filled 5f levels of neptunium too high and the empty ones too low, so the real gap may be much wider than r²SCAN's, as it was by 1.5 to 2 eV in our tests of three dioxides.", "r²SCAN+rVV10 can choose the wrong magnetic order, or give one to a crystal that really has none."], "caution": "Some of these results are doubtful; see the notes after them.", "values": {"neel_temperature_K": null}, "structure": {"cell": {"a": 4.52, "b": 4.99, "c": 7.761, "alpha": 100.09, "beta": 84.4, "gamma": 63.28}, "sites": [["Np", "1a", 0, 0, 0], ["Cl", "2i", 0.2511, 0.4114, 0.4681], ["F", "1d", 0.5, 0, 0], ["F", "2i", 0.0123, 1.0636, 0.7535], ["F", "2i", 0.2469, 0.5415, -0.112]], "relaxed_in": "r²SCAN+rVV10", "starting_structure": "a calculated one from the Alexandria database"}, "ground_state": {"method": "r²SCAN+rVV10", "program": "dft", "energy_above_hull_meV_per_atom": 48, "magnetic_order": "antiferromagnetic", "kind_of_order_is_decided_in_this_method": false}, "notes_on_the_results": {"notes": ["Because of the f moments of Np, none of the figures below is given as a value.", "They are fitted to E = −Σ J e·e over pairs of unit vectors, so a positive J favours parallel spins. There are 7 couplings, out to 8.1 Å, which take in those of longer bonds. Of the couplings, 4 are too small to tell from none, and taken as none. The fit misses the energies by 0.00 meV per spin, where those energies span 0.87 meV per spin. The spins are Np 2.0 μB, by the orders' net moments. Spin–orbit coupling is left out, and the functional describes the f moments of Np badly, so what follows may be far from the truth.", "The chief couplings in meV, each with the first atom's number of such neighbours and how their spins lie: Np–Np −0.39 (2 at 4.52 Å, opposed), +0.05 (2 at 5.00 Å, opposed), +0.04 (2 at 5.00 Å, parallel).", "All of one atom's couplings add up to: Np +0.77 meV. In such a sum each counts as positive where it favours this order. In the model, parallel spins lie 0.69 meV per spin above this order, with the structure held.", "Cooled in UppASD, the model ends in a spiral or canted state, 0.01 meV per spin below this order. That gain is 2.5% of the cooled state's energy. In that state the Np–Np pairs at 5.00 Å that are opposed in this order have a mean cosine of +1.00, and the Np–Np pairs at 5.00 Å that are parallel in this order have a mean cosine of −1.00.", "In a classical Monte Carlo (UppASD) the cooled state orders at 0.28 K, against 3.1 K in mean field. That state isn't the collinear order that was calculated. In two directions or three the order has next to no stiffness against a slow twist, since its couplings are weak there, or cancel. The Monte Carlo's figure then rests on what little holds the order together, and on the shape of the sample that was simulated, so it isn't given as a value. Whether and where the real crystal orders would also depend on quantum fluctuations and on the anisotropy, which is left out. The Curie–Weiss temperature is −2.4 K for these classical spins.", "The remaining notes are on the crystal's structure and ground state.", "The crystal's relaxation moved far from the starting structure.", "The magnetic order is undecided, since the lowest states are too close to rank with confidence."]}, "run_times": {"this_property": ["r²SCAN+rVV10 single point, 24 runs (spin-polarised): from 39 s to 4.7 min (both of those: 16 atoms, 72 k-points) on 16 vCPUs, summing to 37 min.", "UppASD, classical Heisenberg Monte Carlo temperature scan with the model's ground state (2 spins and 6 couplings per cell, supercells of some thousands of spins): 42 s on 16 vCPUs (Intel Xeon).", "Together these used 10 vCPU-hours."]}}